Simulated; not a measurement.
{"formula": "B2S2O9", "space_group": "C2", "property": "barrier to an ion's migration", "of": {"ion": "B", "charge": 3, "mechanism": "interstitial", "path": "the easiest"}, "method": {"name": "a search for hops in the learned potential PET-MAD, which gave no path to be calculated in r²SCAN+rVV10", "program": "UPET 0.3.1 and ASE 3.30", "known_error": "For insulators' own interstitials we have compared only four barriers with measurements, and plain r²SCAN was 0.2 to 0.4 eV too low for F in three fluorites, and 0.06 for Ag in AgBr."}, "notes": ["Within one search, any second potential only recalculates the energies, with no atom moved, and its figures aren't given here.", "The remaining notes are on the crystal's structure and ground state.", "The gap in r²SCAN+rVV10 is typically 20 to 30% too narrow, by our tests."], "structure": {"cell": {"a": 7.769, "b": 4.151, "c": 8.459, "beta": 95.16}, "sites": [["B", "4c", 0.0019, 0, 0.8536], ["S", "4c", 0.1679, 0.4986, 0.7291], ["O", "2a", 0, 0.8552, 0], ["O", "4c", 0.0361, 0.7659, 0.7253], ["O", "4c", 0.1321, 0.2671, 0.8615], ["O", "4c", 0.166, 0.1614, 0.208], ["O", "4c", 0.1685, 0.3501, 0.5798]], "relaxed_in": "r²SCAN+rVV10", "starting_structure": "a calculated one from the Materials Project"}, "values": {"barrier_eV": null}, "ground_state": {"method": "r²SCAN+rVV10", "program": "dft", "energy_above_hull_meV_per_atom": 0, "magnetic_order": "none"}, "notes_on_the_results": {"notes": ["No barrier is given, since in the learned potential PET-MAD the atoms round the interstitial rearrange too far for it to be followed from site to site. That rests on structures that the potential relaxed and DFT didn't."]}, "run_times": {"this_property": ["The learned potential PET-MAD, relaxations and nudged elastic bands for an interstitial's hops, unfinished (53 atoms): 2.5 min on 16 vCPUs (AMD EPYC)."]}}